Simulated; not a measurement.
{"formula": "Bi3InS6", "space_group": "Cmc2_1", "property": "Seebeck coefficient against doping and temperature", "of": {"carriers": "electrons"}, "method": {"name": "Boltzmann equation at a constant relaxation time, on HSE06's bands with spin–orbit coupling, as our own script fitted them to its levels and r²SCAN's", "program": "The DFT code and BoltzTraP2 26.3.1", "known_error": "In our only tests with gaps over 1 eV in r²SCAN, on three oxides and TiCoSb, whose gaps reach 2.2 eV, it fell short of all 14 measured coefficients, typically by a third. Our checks add no k-points between the lines that a note describes, so a value can occasionally be off by several times what they show, above all where many bands cross near an edge, as in a supercell."}, "notes": ["Each mass is that of one parabolic band with as many electrons and the same conductivity or Seebeck coefficient.", "The values without an axis are for grains of all orientations side by side.", "While one sign of carrier conducts, the coefficient depends on how the relaxation time changes with energy, and not on its length. The second set of values has scattering in proportion to the density of states, which in doped crystals missed measurements by more, nearly always falling short, and sometimes had the wrong sign.", "The highest power factor is sought among the dopings of 10¹⁷ to 10²¹ per cm³ that give the coefficient the carriers' own sign, and leave the Fermi level within 0.5 eV of the gap.", "Doping only moves the Fermi level in the static crystal's bands, which is crude at 10²¹ per cm³. Phonon drag and polarons are left out, and whether the crystal can be so doped or so heated isn't calculated.", "The remaining notes are on the crystal's structure and ground state.", "Without spin–orbit coupling, the gap in r²SCAN+rVV10 of a compound of Pb, Bi or Po can be far wider than the real one, as it is in PbTe and Bi₂Te₃.", "With spin–orbit coupling a gap in r²SCAN+rVV10 is usually too narrow, so it needn't be nearer the real one than the gap without."], "values": {"net_doping_per_cm3": [1e+18, 1e+19, 1e+20, 1e+21], "seebeck_coefficient_microvolt_per_K": {"300 K": [-544, -348, -168, -44], "600 K": [-641, -444, -251, -82], "900 K": [-682, -490, -293, -108]}, "seebeck_coefficient_with_scattering_by_density_of_states_microvolt_per_K": {"300 K": [-478, -282, -105, -49], "600 K": [-586, -389, -202, -78], "900 K": [-648, -452, -259, -96]}, "seebeck_coefficient_by_axis_microvolt_per_K": {"a": {"300 K": [-536, -339, -157, -68], "600 K": [-645, -447, -257, -116], "900 K": [-696, -509, -315, -139]}, "b": {"300 K": [-527, -330, -143, -27], "600 K": [-610, -412, -218, -61], "900 K": [-657, -462, -266, -97]}, "c": {"300 K": [-572, -377, -203, -40], "600 K": [-664, -466, -270, -71], "900 K": [-690, -495, -296, -92]}}, "conductivity_over_relaxation_time_1e18_per_ohm_m_s": {"300 K": [0.027, 0.27, 2.4, 15], "600 K": [0.021, 0.2, 2.0, 15], "900 K": [0.018, 0.17, 1.7, 14]}, "conductivity_over_relaxation_time_by_axis_1e18_per_ohm_m_s": {"a": {"300 K": [0.023, 0.22, 2.0, 11], "600 K": [0.016, 0.16, 1.5, 13], "900 K": [0.015, 0.15, 1.4, 14]}, "b": {"300 K": [0.032, 0.32, 2.7, 10], "600 K": [0.02, 0.2, 1.8, 9.8], "900 K": [0.015, 0.15, 1.4, 9.3]}, "c": {"300 K": [0.026, 0.26, 2.6, 25], "600 K": [0.025, 0.25, 2.5, 22], "900 K": [0.023, 0.23, 2.3, 19]}}, "undoped_seebeck_coefficient_microvolt_per_K": {"900 K": -138}, "undoped_seebeck_coefficient_with_scattering_by_density_of_states_microvolt_per_K": {"900 K": -648}, "undoped_seebeck_coefficient_by_axis_microvolt_per_K": {"a": {"900 K": 221}, "b": {"900 K": -461}, "c": {"900 K": -349}}, "undoped_conductivity_over_relaxation_time_1e18_per_ohm_m_s": {"900 K": 0.0018}, "undoped_conductivity_over_relaxation_time_by_axis_1e18_per_ohm_m_s": {"a": {"900 K": 0.0022}, "b": {"900 K": 0.0012}, "c": {"900 K": 0.002}}, "undoped_carriers_of_each_sign_per_cm3": {"900 K": 6.2e+16}, "fermi_level_above_the_conduction_band_bottom_eV": {"300 K": [-0.1, -0.04, 0.03, 0.18], "600 K": [-0.26, -0.14, -0.02, 0.17], "900 K": [-0.45, -0.27, -0.08, 0.16]}, "conductivity_mass_in_electron_masses": {"300 K": [1.0, 1.0, 1.2, 1.8], "600 K": [1.4, 1.4, 1.4, 1.9], "900 K": [1.6, 1.6, 1.7, 2.0]}, "seebeck_mass_in_electron_masses": {"300 K": [1.5, 1.5, 1.6, 1.5], "600 K": [1.6, 1.6, 1.6, 1.4], "900 K": [1.5, 1.5, 1.5, 1.3]}, "highest_power_factor_over_relaxation_time_1e10_W_per_m_K2_s": {"300 K": 7.1, "600 K": 15, "900 K": 20}, "doping_at_that_power_factor_per_cm3": {"300 K": 1e+20, "600 K": 3e+20, "900 K": 4e+20}, "seebeck_coefficient_at_that_power_factor_microvolt_per_K": {"300 K": -144, "600 K": -165, "900 K": -174}, "gap_of_these_bands_eV": 1.46}, "structure": {"cell": {"a": 11.064, "b": 13.673, "c": 6.662}, "sites": [["Bi", "4a", 0, 0.0997, 0], ["Bi", "8b", 0.1879, 0.3968, 0.0693], ["In", "4a", 0, 0.3024, 0.6058], ["S", "4a", 0, 0.2775, 0.2459], ["S", "4a", 0, 0.4632, 0.7747], ["S", "8b", 0.1617, 0.03, 0.2828], ["S", "8b", 0.1707, 0.2299, 0.7981]], "relaxed_in": "r²SCAN+rVV10", "starting_structure": "a calculated one from the Alexandria database"}, "ground_state": {"method": "r²SCAN+rVV10", "program": "dft", "energy_above_hull_meV_per_atom": 61, "magnetic_order": "none"}, "notes_on_the_results": {"notes": ["The bands are r²SCAN's, corrected by a fit to HSE06's own levels at 35 k-points. Near the edges the fit misses a point that is left out of it by about 4 meV, on average.", "The bands have a gap of 1.46 eV, against a gap of 1.18 eV in r²SCAN with spin–orbit coupling.", "Within 0.3 eV of their bottom, the conduction bands have minima at a point near k = (0.5, 0, 0.15) (4 valleys, in one spin–orbit branch) and at a point near k = (0, 0.38, 0.15) (4 valleys, in one spin–orbit branch, 0.17 eV higher). Here k is in the reciprocal axes of the conventional cell. Valleys with a barrier of under 15 meV between them count as one. Where the coupling parts the spins, a valley that is named for a point may lie beside it. Where two bands cross, the interpolation can make the crossing look like a valley.", "The sums count the calculated bands' states within 1.2 eV of the band edges, with BoltzTraP2's limit on the Fermi function's argument (fd._FD_XMAX) set to 60. For the second set, our script finds the mean squared velocity at each energy in bins of 0.005 meV, on up to eight randomly shifted k-meshes.", "BoltzTraP2 interpolated the bands from 3,569 k-points that symmetry leaves distinct, and misses further points near the edges by about 1 meV. The crystal's lattice planes lie up to 8.6 Å apart, so each k-point near a band edge was put on a line of 16 across the zone, at right angles to those planes. As a check, the sums were repeated with lines of half as many, with other random shifts. That changes the given tables of Seebeck coefficients and conductivities by 1% or less, with a coefficient's size taken as at least 86 μV/K and at most 500.", "The undoped values hang on the gap, and the coefficient above all on the assumption that electrons and holes have the same relaxation time. At 900 K they hold only for a perfect crystal, since a real one's defects can outnumber so few carriers. At 300 and 600 K so few carriers cross the gap that they aren't given."]}, "run_times": {"this_property": ["r²SCAN single point, 2 runs (20 atoms): 11 s (16 k-points) and 32 s (90 k-points) on 4 vCPUs (AMD EPYC).", "r²SCAN single point with band energies, 2 runs (20 atoms, 16 k-points, bands at 50 k-points): 15 to 20 s each on 16 vCPUs (AMD EPYC).", "r²SCAN+SOC single point with band energies, 9 runs (20 atoms, 16 k-points): from 26 s (bands at 5 k-points) to 2.6 min (bands at 74 k-points) on 16 vCPUs, summing to 12 min.", "Gaussian-process model of a hybrid's correction to the bands, 3 runs: 3 to 4 s each on 4 vCPUs, summing to 10 s.", "HSE06+SOC single point with band energies, 3 runs (20 atoms, 8 k-points, light settings): from 2.0 min to 5.3 min (both of those: bands at 9 k-points) on 32 vCPUs, summing to 10 min.", "r²SCAN+SOC single point with band energies, 40 runs (20 atoms, 16 k-points): from 95 s to 9.6 min (both of those: bands at 80 k-points) on 16 vCPUs (Intel Xeon), summing to 2.8 h.", "BoltzTraP2, band interpolation and Boltzmann transport, 2 runs (20 atoms, 34 bands): 46 s (1,661 irreducible k-points) and 2.8 min (3,569 irreducible k-points) on 4 vCPUs (AMD EPYC).", "BoltzTraP2, band interpolation and search for valleys (20 atoms, 34 bands, 365 irreducible k-points): 5 s on 4 vCPUs (AMD EPYC).", "Together these used 53 vCPU-hours."]}}